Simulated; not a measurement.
{"formula": "KYbPS4", "space_group": "Pnma", "property": "electric field gradients and quadrupole couplings", "method": {"name": "r²SCAN+rVV10", "program": "dft", "known_error": "In our tests on 74 crystals, 83 quadrupole couplings of various elements lay typically 10% from the measured ones, and within 25% four times in five, though small ones can be far off."}, "notes": ["The gradients are for atoms at rest. Vzz is the tensor's principal value of largest size. A coupling is the size of eQVzz/h, for the isotope's tabulated quadrupole moment Q (Stone, IAEA, INDC(NDS)-0833, 2021). A site's number counts its element's sites in the structure's order.", "Spin–orbit coupling is left out, which can move the gradients at and beside Yb. In our tests it moved some heavy elements' by next to nothing, and Bi's in Bi₂Se₃ by over half.", "The remaining notes are on the crystal's structure and ground state.", "r²SCAN binds trivalent Yb too weakly, by about 0.6 eV for each Yb atom beyond its usual error, and divalent YbCl₂ by 0.4, in our tests against measurement.", "r²SCAN puts ytterbium's filled 4f states too high, so the real gap may be much wider than r²SCAN's.", "The ground state's two gaps alone don't show whether spin–orbit coupling has inverted the bands.", "With spin–orbit coupling a gap in r²SCAN+rVV10 is usually too narrow, unless the bands are inverted, so it needn't be nearer the real one than the gap without."], "structure": {"cell": {"a": 16.272, "b": 6.533, "c": 6.325}, "sites": [["K", "4c", 0.2154, 0.25, 0.0299], ["Yb", "4c", 0.4762, 0.25, 0.2073], ["P", "4c", 0.4089, 0.25, 0.7161], ["S", "4c", 0.0299, 0.25, 0.87], ["S", "4c", 0.3332, 0.25, 0.4596], ["S", "8d", 0.1124, 0.5006, 0.4061]], "relaxed_in": "r²SCAN+rVV10", "starting_structure": "a guess, made by putting other elements into another crystal's structure, and relaxing or resizing it with learned potentials"}, "values": {"sites": {"K": {"Vzz_1e21_V_per_m2": 1.46, "asymmetry": 0.18, "Vzz_axis": "at 49° to its shortest bond (to S)", "isotope": "39K", "quadrupole_coupling_size_MHz": 2.13, "highest_NQR_line_MHz": 1.07}, "Yb": {"Vzz_1e21_V_per_m2": null}, "P": {"Vzz_1e21_V_per_m2": 0.44, "asymmetry": 0.78}, "S1": {"Vzz_1e21_V_per_m2": 17.4, "asymmetry": 0.02, "isotope": "33S", "quadrupole_coupling_size_MHz": 29.2, "highest_NQR_line_MHz": 14.6}, "S2": {"Vzz_1e21_V_per_m2": 17.9, "asymmetry": 0.1, "isotope": "33S", "quadrupole_coupling_size_MHz": 30.1, "highest_NQR_line_MHz": 15.1}, "S3": {"Vzz_1e21_V_per_m2": 17.4, "asymmetry": 0.04, "isotope": "33S", "quadrupole_coupling_size_MHz": 29.2, "highest_NQR_line_MHz": 14.6}}}, "ground_state": {"method": "r²SCAN+rVV10", "program": "dft", "energy_above_hull_meV_per_atom": 11, "magnetic_order": "none"}, "notes_on_the_results": {"notes": ["In 10²¹ V/m², Vzz comes out as −9.44 (asymmetry 0.73) at Yb. That isn't given as a value, since the f shell may be partly filled, and this calculation can't be relied on for which of its orbitals are filled."]}, "run_times": {"this_property": ["r²SCAN+rVV10 single point with electric field gradients (28 atoms, 60 k-points): 27 s on 16 vCPUs (Intel Xeon)."]}}